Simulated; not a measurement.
{"formula": "GaAl2VO6", "space_group": "R3", "property": "refractive index and optical absorption", "method": {"name": "r²SCAN+U by independent particles, moved to HSE06's gap, without excitons, local fields, phonons or spin–orbit coupling", "program": "dft", "known_error": "We have no test on magnets, and in our tests on 54 other crystals with direct gaps over 1.2 eV, it missed the refractive index measured below the gap by 3% on average."}, "notes": ["In a magnet one shift for all transitions is crude, and those within an ion's own shell, which colour many such crystals, are missing.", "The onsets share the error of HSE06's gap. In our tests on seven magnetic oxides of Ti or V, HSE06's gap was 0.9 to 2.2 eV wider than the measured one.", "The remaining notes are on the crystal's structure and ground state.", "In our tests on oxides, the gap in r²SCAN with a U missed measured ones by 0.5 eV on average, and was about as often too wide as too narrow.", "r²SCAN+U can choose the wrong magnetic order, or give one to a crystal that really has none."], "caution": "Some of these results are doubtful; see the notes after them.", "structure": {"cell": {"a": 4.907, "c": 13.226}, "sites": [["Ga", "3a", 0, 0, 0], ["Al", "3a", 0, 0, 0.2067], ["Al", "3a", 0, 0, 0.71], ["V", "3a", 0, 0, 0.5021], ["O", "9b", 0.0366, 0.6849, 0.2761], ["O", "9b", 0.0447, 0.353, 0.7755]], "relaxed_in": "r²SCAN+U (U = 1 eV on V)", "starting_structure": "a calculated one from the Alexandria database"}, "values": {"refractive_index_at_long_wavelengths": 1.88, "electronic_permittivity": 3.53, "refractive_index_at_589_nm": 1.9, "refractive_index_at_589_nm_by_polarisation": {"across c": 1.92, "along c": 1.88}, "birefringence_at_long_wavelengths": 0.039, "birefringence_at_589_nm": 0.042, "abbe_number": 48, "onset_of_direct_absorption_at_1_per_μm_eV": 3.42, "onset_above_band_gap_eV": 0.09, "onset_of_direct_absorption_at_10_per_μm_eV": 5.66, "direct_absorption_at_589_nm_per_μm": 0, "efficiency_of_an_ideal_solar_cell_0.5_μm_thick_by_direct_absorption_percent": 0.9}, "ground_state": {"method": "r²SCAN+U", "program": "dft", "energy_above_hull_meV_per_atom": 38, "magnetic_order": "antiferromagnetic"}, "notes_on_the_results": {"notes": ["Every transition is moved up by 1.59 eV, which makes the least direct gap 3.38 eV, as in HSE06. The band gap in HSE06 is 3.33 eV, and without phonons nothing is absorbed between the two.", "The transition across r²SCAN+U's least direct gap is forbidden or nearly so: its Kane energy 2|p|²/m is under 0.01 eV. No transition at that point up to 3.0 eV higher has a mean Kane energy of 1 eV.", "Some polarisation reaches 1 per μm at 3.38 eV, and at 3.57 eV all of them do, a spread of 0.18 eV. By axis, it is first reached at 3.40 eV across c and 3.53 eV along c. In between, the strongest absorption falls back to 1.6 per μm, at 3.47 eV.", "Up to 10 eV, the mean ε₂, smoothed by 0.1 eV, has peaks of 0.82 at 5.8 eV, 4.5 at 8.1 eV and 4.7 at 8.9 eV.", "The order of its spins splits polarisations that the given structure makes alike, so the spread of the onsets is unsure, and the birefringence may owe something to that order."]}, "run_times": {"this_property": ["HSE06 single point with band energies (20 atoms, 48 k-points, bands at 5 k-points, spin-polarised): 74 s on 16 vCPUs (AMD EPYC).", "r²SCAN+U single point with independent-particle optics, 2 runs (20 atoms, 216 k-points, spin-polarised): 71 s (1 k-point for the optics, 37 empty bands) and 50 min (57 empty bands, k·p interpolation between the k-points) on 16 vCPUs (AMD EPYC).", "Together these used 14 vCPU-hours."]}}